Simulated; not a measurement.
{"formula": "Cs2AgCeCl6", "space_group": "Fm-3m", "property": "effective masses", "method": {"name": "r²SCAN+U without spin–orbit coupling or phonons, as the bare bands' conductivity masses, averaged over each edge's carriers at 300 K", "program": "The DFT code and BoltzTraP2 26.3.1"}, "notes": ["The distance to the next band is the least at one k-point, among the states within 0.1 eV of the edge.", "A density-of-states mass is that of one band with both spins which would hold as many carriers.", "The moments are held in their order, which a real crystal may have lost at 300 K. Another order, even of nearly the same energy, can halve or double a heavy mass.", "Values are capped at 50 mₑ. A heavier mass is only rough, and the interpolation's noise can make it far too light.", "These masses can depend strongly on the U, and with the same U two codes differed by a quarter in one of our tests. Real carriers in such a crystal may hop as small polarons, which are left out.", "The remaining notes are on the crystal's structure and ground state.", "In our tests on UO₂, CeO₂ and CeF₃, the gap in r²SCAN+U was about 1 to 3 eV too narrow (against the measured gaps in Chen and Kaltsoyannis, J. Phys. Chem. C 126, 11426, 2022; Lukens et al., Chemical Science, 2023; and Itoh et al., Journal of Luminescence, 2009).", "r²SCAN+U can choose the wrong magnetic order, or give one to a crystal that really has none."], "caution": "Some of these results are doubtful; see the notes after them.", "structure": {"cell": {"a": 10.932}, "sites": [["Cs", "8c", 0.25, 0.25, 0.25], ["Ag", "4a", 0, 0, 0], ["Ce", "4b", 0.5, 0.5, 0.5], ["Cl", "24e", 0.249, 0, 0]], "relaxed_in": "r²SCAN+U (U = 1 eV on Ce)", "starting_structure": "a calculated one from the Materials Project"}, "values": {"electron_mass_mₑ": 16, "electron_density_of_states_mass_mₑ": 11, "effective_density_of_conduction_states_at_300_K_per_cm3": 9.2e+20, "conduction_bottom_at": "L", "distance_to_the_next_conduction_band_of_its_spin_eV": 0.0, "distance_to_the_conduction_bottom_of_the_other_spin_eV": 0.88, "hole_mass_mₑ": "over 50", "hole_density_of_states_mass_mₑ": 24, "effective_density_of_valence_states_at_300_K_per_cm3": 3e+21, "valence_top_at": "W", "distance_to_the_next_valence_band_of_its_spin_eV": 1.03, "distance_to_the_valence_top_of_the_other_spin_eV": 1.0}, "ground_state": {"method": "r²SCAN+U", "program": "dft", "energy_above_hull_meV_per_atom": 4, "magnetic_order": "ferromagnetic", "kind_of_order_is_decided_in_this_method": false}, "notes_on_the_results": {"notes": ["The valence band comes within 0.02 eV of its top at L too.", "Holes, whose edge lies at W: 41000 mₑ in all directions. Their band comes within 0.02 eV of that edge at L, where the gap counts as direct. Their density-of-states mass, that of one band with both spins which would hold as many carriers as all their valleys do, is 24.1 mₑ. At the edge's own wavevector, the next band of its spin lies 1.20 eV lower. Among the states within 0.1 eV of the edge, that vertical distance falls to about 1.03 eV. The other spin's edge lies about 1.00 eV lower.", "The gap of these bands, 2.09 eV, is well under HSE06's, 4.74, so their edges may be other states than the real ones, or have other shapes.", "The conduction band may be cerium's 4f, which r²SCAN misplaces.", "The remaining notes are on the crystal's structure and ground state.", "The magnetic order is undecided, since the lowest states are too close to rank with confidence. The spins lie 7.7 Å or more apart and hardly couple, so they would be paramagnetic at all but the lowest temperatures."], "on_the_method": {"known_error": "We have no test on magnets or on bands as narrow as its electrons' and holes', whose masses depend strongly on the functional and the U, and whose real carriers often hop as small polarons."}}, "run_times": {"this_property": ["r²SCAN+U single point with band energies (10 atoms, 128 k-points, bands at 16 k-points, spin-polarised): 34 s on 4 vCPUs (Intel Xeon).", "r²SCAN+U single point with band energies, 3 runs (10 atoms, 128 k-points, spin-polarised): from 26 s (bands at 61 k-points) to 66 s (bands at 320 k-points) on 16 vCPUs (Intel Xeon), summing to 2.6 min.", "BoltzTraP2, band interpolation and Boltzmann transport (10 atoms, 4 bands, 41 irreducible k-points): 3 s on 4 vCPUs (AMD EPYC).", "Together these used 44 vCPU-minutes."]}}